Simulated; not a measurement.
{"material": "amorphous SiO₂/largely crystalline HfO₂ with an oxide layer of 75% Ga and 25% Ge", "family": "dipole layers between amorphous silica and largely crystalline hafnia", "design": {"dopant": "Ge", "codopant": "Ga", "share": 75}, "added_cations_1e14_per_cm2": {"Ga": 5.44, "Ge": 1.81}, "method": "Learned potentials made this structure. NEP89 quenched the two films, and PET-MAD relaxed them, and then, with every mass set to 25 u, melted the middle of the stack at 5000 K, held it at 3200 K for 4.5 ps, cooled it to 1400 K in 9 ps and then to 100 K, and relaxed it. r²SCAN at 500 eV (PAW, Γ point, dipole correction) then relaxed it for up to 12 steps, towards 0.12 eV/Å. Atoms tagged 0 stayed where the potentials put them, and those tagged 2 moved as one body. The undoped stacks' and crystalline oxides' values were calculated beforehand in the DFT code, with the same PAW files. A threshold shift is the vacuum step of a blank, which is the same stack with a layer of HfO₂, less this stack's.", "check_against_measurements": "This method missed its check: for six elements, differences between mean shifts were 0.32 V off, where 0.25 was allowed and predicting no change gives 0.44. That supports a large change's direction, and not its size. The other quantities are unchecked. No measured shift was compared for Ga. No measured shift was compared for Ge.", "limits": "There is no silicon channel, gate metal or fixed charge, and the layer was put at the interface by hand. The potentials have no explicit long-range electrostatics. PET-MAD's energies favour large dipoles more than r²SCAN's do, so it probably exaggerates differences between layers. The slab's free faces can set its gap. The melt's height is fixed by an assumed volume for each oxide, which the added thickness mostly repeats.", "note": "This is one small glass. Its step scatters from glass to glass by 0.6 to 1.2 V, depending on the layer, so only the mean of many is a prediction. A state's shares are as the DFT code divides it among the atoms, and another division would give other shares.", "zero_of_the_shifts": "The blank only adds HfO₂ to HfO₂, which should shift nothing, yet its vacuum step lies 0.26 ± 0.05 V from that of the stack with no layer, for an unknown cause. So the zero of these shifts is unsure by about that much, and those from the blank were mostly more negative than the measured ones.", "threshold_shift_of_all_cells_V": {"mean": 0.175, "standard_error": 0.072, "cells": 128, "mean_from_the_stack_with_no_layer": 0.44}, "r2SCAN": {"vacuum_step_hafnia_less_silica_eV": -2.953, "slab_gap_eV": 3.014, "highest_filled_state_shares": {"Si": 0.04, "O": 0.95, "Hf": 0.0, "Ge": 0.0, "Ga": 0.01}, "lowest_empty_state_shares": {"Si": 0.0, "O": 0.5, "Hf": 0.15, "Ge": 0.0, "Ga": 0.34}, "threshold_shift_V": 1.174, "largest_force_left_eV_per_angstrom": 0.073, "dopants": {"Ga": {"effective_coordination_number": 3.8, "oxygen_bond_angstrom": 1.852, "share_of_its_oxygens_on_Si": 0.42, "share_of_its_oxygens_on_Hf": 0.42}, "Ge": {"effective_coordination_number": 3.87, "oxygen_bond_angstrom": 1.756, "share_of_its_oxygens_on_Si": 0.5, "share_of_its_oxygens_on_Hf": 0.38}}, "Si_O_Si_bridges": 40, "oxygens_on_one_Si": 16, "O_O_bonds": 0}, "structure_from_the_learned_potentials": {"cell_angstrom": [10.5, 10.5, 29.0], "elements": "Si O O Si O O O O O O O O O O Si O O O O Si O Si O Si O O O Si O O Si O Si Si O O O O O Si O O Si Si Si Si Si O O O O O O Si Si O O O Si Si Si Si O O O O O O Si Si O O O O O Hf O O Hf Hf O O O Hf Hf O Hf O Hf O O Hf O O O O O O O O O O Hf Hf O Hf O Hf Hf Hf O O Hf O O O O O O O O Hf O O O O O O Hf O O Hf O Hf Hf O Hf O Hf Hf Hf O O O Ge Ga Ga O O O O Ga O O Ga O Ga Ga O O O O O Ge O", "tags": "011000001100101101111111010100100110011011101011111001101100001100000110122221121212221222111222221221211121111121112211121121211222111122212122111111111111111111111", "positions_angstrom": [[5.218, 5.362, 8.115], [3.899, 5.464, 12.065], [8.377, 3.847, 9.452], [4.324, 3.213, 6.226], [1.137, 1.319, 6.042], [6.629, 0.207, 6.244], [0.399, 10.289, 8.196], [4.559, 6.758, 7.556], [4.676, 3.09, 11.18], [4.372, 7.938, 15.936], [2.836, 3.386, 5.584], [2.194, 7.564, 6.772], [0.858, 8.151, 10.029], [7.838, 1.337, 8.362], [1.056, 3.002, 9.342], [9.433, 6.306, 10.172], [4.456, 1.588, 6.355], [9.055, 9.305, 9.914], [6.487, 5.036, 11.992], [1.437, 2.374, 13.33], [5.264, 5.306, 9.724], [4.262, 9.974, 9.553], [6.248, 0.152, 12.646], [7.541, 2.848, 14.788], [0.028, 6.51, 5.624], [9.055, 10.234, 12.44], [10.154, 7.907, 7.777], [0.167, 7.026, 11.039], [5.563, 3.87, 5.35], [4.366, 4.037, 7.649], [3.392, 2.08, 11.168], [4.326, 9.26, 6.403], [7.028, 4.199, 6.052], [9.512, 5.001, 9.246], [9.794, 7.903, 12.081], [3.38, 8.829, 8.768], [7.637, 2.713, 6.26], [4.989, 9.149, 10.728], [8.264, 1.581, 13.967], [1.472, 2.885, 6.32], [8.027, 6.656, 13.731], [7.214, 8.446, 11.729], [5.813, 9.203, 12.097], [0.607, 7.782, 6.454], [5.044, 4.722, 11.257], [0.201, 0.11, 6.575], [8.734, 8.949, 11.492], [5.856, 5.461, 14.512], [1.03, 1.534, 14.678], [0.111, 2.234, 12.345], [4.959, 8.557, 13.377], [1.792, 2.91, 7.912], [9.182, 0.542, 6.263], [7.097, 5.39, 13.457], [8.622, 2.237, 9.493], [9.522, 5.233, 7.673], [8.111, 1.81, 10.973], [3.565, 0.711, 10.316], [10.381, 8.952, 9.009], [7.81, 1.194, 6.76], [5.103, 0.162, 6.796], [3.623, 8.076, 7.342], [0.493, 4.473, 9.581], [10.241, 2.026, 9.378], [5.194, 0.178, 8.404], [0.514, 9.245, 5.739], [6.644, 5.122, 7.347], [0.252, 3.848, 5.847], [9.777, 5.136, 6.086], [4.462, 9.137, 14.822], [2.771, 1.695, 12.633], [8.309, 4.967, 5.364], [3.651, 1.757, 19.333], [5.43, 8.428, 21.825], [5.432, 5.709, 21.641], [1.934, 6.964, 23.223], [1.933, 5.71, 21.641], [1.22, 1.641, 17.86], [8.924, 5.842, 19.584], [5.428, 1.708, 23.214], [7.102, 1.723, 19.691], [3.679, 0.415, 23.579], [3.627, 9.751, 19.894], [7.18, 9.546, 22.111], [0.181, 4.301, 22.128], [1.928, 3.183, 21.832], [3.659, 8.352, 18.205], [7.177, 2.855, 23.648], [8.927, 1.708, 23.217], [8.93, 3.186, 21.836], [8.9, 4.64, 18.021], [3.941, 3.391, 18.032], [3.641, 4.88, 16.504], [7.179, 8.11, 23.645], [1.924, 0.46, 21.628], [8.934, 5.714, 21.647], [8.927, 0.461, 21.628], [1.932, 8.43, 21.824], [0.068, 7.064, 19.16], [0.178, 2.855, 23.65], [5.429, 0.457, 21.627], [7.993, 2.796, 16.322], [3.68, 4.298, 22.121], [1.992, 0.476, 19.405], [0.147, 4.55, 19.961], [5.562, 5.81, 19.586], [3.682, 8.112, 23.644], [1.905, 5.877, 19.463], [7.434, 3.13, 18.234], [0.192, 3.497, 17.982], [7.094, 9.767, 20.04], [5.2, 7.045, 18.093], [5.431, 6.962, 23.224], [5.672, 1.934, 17.698], [8.745, 9.292, 18.118], [8.002, 4.094, 13.91], [7.177, 0.414, 23.584], [3.684, 5.667, 23.596], [2.114, 9.72, 17.731], [5.612, 10.273, 15.295], [3.975, 4.522, 19.882], [3.681, 9.546, 22.107], [8.305, 9.395, 15.095], [7.203, 4.521, 20.006], [7.181, 5.667, 23.601], [2.199, 6.805, 17.55], [8.931, 8.433, 21.833], [0.184, 10.139, 19.943], [8.776, 0.351, 19.535], [5.431, 3.182, 21.829], [0.188, 5.668, 23.604], [1.927, 1.708, 23.216], [7.354, 7.07, 19.385], [5.442, 0.563, 19.443], [5.351, 6.134, 16.217], [10.141, 7.47, 16.1], [0.182, 9.548, 22.109], [0.176, 0.413, 23.584], [8.933, 6.965, 23.229], [2.017, 0.691, 16.105], [7.18, 4.3, 22.126], [3.438, 7.123, 19.801], [3.678, 2.856, 23.645], [0.185, 8.111, 23.643], [2.025, 5.662, 16.086], [7.277, 10.397, 14.121], [10.163, 8.156, 17.706], [1.184, 6.096, 11.757], [7.159, 7.211, 16.518], [2.304, 6.423, 14.584], [0.692, 4.568, 16.382], [5.203, 1.457, 15.926], [3.488, 1.971, 16.398], [5.963, 2.534, 14.728], [6.999, 8.368, 18.022], [5.768, 4.54, 17.851], [2.339, 5.474, 12.979], [8.514, 7.61, 15.194], [2.165, 2.834, 10.457], [2.067, 4.102, 18.482], [3.084, 9.958, 14.982], [5.469, 9.553, 18.054], [1.752, 3.886, 13.657], [9.084, 1.458, 12.357], [9.262, 2.084, 18.59]]}, "structure_after_r2SCAN": {"cell_angstrom": [10.5, 10.5, 29.0], "elements": "Si O O Si O O O O O O O O O O Si O O O O Si O Si O Si O O O Si O O Si O Si Si O O O O O Si O O Si Si Si Si Si O O O O O O Si Si O O O Si Si Si Si O O O O O O Si Si O O O O O Hf O O Hf Hf O O O Hf Hf O Hf O Hf O O Hf O O O O O O O O O O Hf Hf O Hf O Hf Hf Hf O O Hf O O O O O O O O Hf O O O O O O Hf O O Hf O Hf Hf O Hf O Hf Hf Hf O O O Ge Ga Ga O O O O Ga O O Ga O Ga Ga O O O O O Ge O", "tags": "011000001100101101111111010100100110011011101011111001101100001100000110122221121212221222111222221221211121111121112211121121211222111122212122111111111111111111111", "positions_angstrom": [[5.218, 5.362, 8.115], [3.966, 5.388, 12.074], [8.388, 3.838, 9.46], [4.324, 3.213, 6.226], [1.137, 1.319, 6.042], [6.629, 0.207, 6.244], [0.399, 10.289, 8.196], [4.559, 6.758, 7.556], [4.694, 3.029, 11.126], [4.407, 7.786, 15.852], [2.836, 3.386, 5.584], [2.194, 7.564, 6.772], [0.875, 8.159, 10.019], [7.838, 1.337, 8.362], [1.058, 2.976, 9.336], [9.462, 6.293, 10.17], [4.456, 1.588, 6.355], [9.053, 9.28, 9.912], [6.544, 4.913, 11.918], [1.46, 2.326, 13.303], [5.272, 5.293, 9.72], [4.287, 9.944, 9.54], [6.283, 0.036, 12.631], [7.56, 2.72, 14.72], [0.028, 6.51, 5.624], [9.038, 10.168, 12.431], [10.154, 7.907, 7.777], [0.211, 7.009, 11.01], [5.563, 3.87, 5.35], [4.366, 4.037, 7.649], [3.407, 2.03, 11.151], [4.326, 9.26, 6.403], [7.028, 4.199, 6.052], [9.526, 4.987, 9.238], [9.857, 7.876, 12.079], [3.38, 8.829, 8.768], [7.637, 2.713, 6.26], [5.074, 9.089, 10.658], [8.297, 1.451, 13.94], [1.472, 2.885, 6.32], [8.117, 6.504, 13.638], [7.261, 8.336, 11.729], [5.853, 9.1, 12.045], [0.607, 7.782, 6.454], [5.077, 4.648, 11.218], [0.201, 0.11, 6.575], [8.764, 8.874, 11.474], [5.946, 5.319, 14.433], [1.059, 1.472, 14.647], [0.141, 2.147, 12.32], [4.986, 8.419, 13.296], [1.792, 2.91, 7.912], [9.182, 0.542, 6.263], [7.177, 5.247, 13.366], [8.625, 2.228, 9.484], [9.522, 5.233, 7.673], [8.122, 1.784, 10.97], [3.583, 0.633, 10.363], [10.381, 8.952, 9.009], [7.81, 1.194, 6.76], [5.103, 0.162, 6.796], [3.623, 8.076, 7.342], [0.5, 4.446, 9.592], [10.24, 2.005, 9.38], [5.194, 0.178, 8.404], [0.514, 9.245, 5.739], [6.644, 5.122, 7.347], [0.252, 3.848, 5.847], [9.777, 5.136, 6.086], [4.513, 8.993, 14.744], [2.812, 1.67, 12.637], [8.309, 4.967, 5.364], [3.682, 1.538, 19.207], [5.466, 8.214, 21.706], [5.467, 5.495, 21.522], [1.969, 6.749, 23.104], [1.968, 5.496, 21.522], [1.244, 1.431, 17.762], [8.966, 5.641, 19.47], [5.464, 1.494, 23.095], [7.136, 1.5, 19.594], [3.714, 0.201, 23.46], [3.66, 9.536, 19.784], [7.215, 9.332, 21.992], [0.216, 4.087, 22.01], [1.963, 2.969, 21.713], [3.693, 8.148, 18.101], [7.212, 2.641, 23.529], [8.963, 1.494, 23.098], [8.966, 2.972, 21.717], [8.936, 4.438, 17.925], [3.965, 3.197, 17.897], [3.657, 4.687, 16.396], [7.215, 7.896, 23.526], [1.959, 0.246, 21.509], [8.97, 5.5, 21.528], [8.962, 0.247, 21.509], [1.968, 8.216, 21.706], [0.108, 6.865, 19.085], [0.213, 2.641, 23.531], [5.464, 0.243, 21.508], [8.03, 2.65, 16.247], [3.716, 4.084, 22.002], [2.029, 0.264, 19.283], [0.178, 4.338, 19.849], [5.585, 5.602, 19.464], [3.717, 7.898, 23.524], [1.952, 5.658, 19.347], [7.461, 2.929, 18.148], [0.216, 3.293, 17.858], [7.139, 9.544, 19.918], [5.224, 6.846, 17.991], [5.466, 6.748, 23.105], [5.708, 1.737, 17.598], [8.808, 9.084, 18.013], [8.058, 3.938, 13.821], [7.212, 0.199, 23.465], [3.719, 5.452, 23.477], [2.14, 9.513, 17.62], [5.678, 10.103, 15.227], [3.998, 4.311, 19.772], [3.717, 9.332, 21.988], [8.392, 9.227, 15.059], [7.242, 4.314, 19.901], [7.217, 5.453, 23.482], [2.218, 6.604, 17.462], [8.967, 8.219, 21.714], [0.222, 9.922, 19.837], [8.819, 0.14, 19.413], [5.466, 2.968, 21.71], [0.224, 5.453, 23.485], [1.962, 1.494, 23.096], [7.387, 6.854, 19.264], [5.472, 0.363, 19.319], [5.364, 5.966, 16.107], [10.165, 7.209, 16.049], [0.218, 9.334, 21.99], [0.211, 0.199, 23.465], [8.969, 6.751, 23.11], [2.034, 0.515, 15.998], [7.215, 4.086, 22.007], [3.483, 6.905, 19.701], [3.714, 2.642, 23.526], [0.221, 7.897, 23.524], [2.043, 5.484, 15.974], [7.403, 10.219, 14.027], [10.241, 7.96, 17.622], [1.245, 6.083, 11.707], [7.177, 7.041, 16.415], [2.368, 6.331, 14.532], [0.719, 4.39, 16.291], [5.237, 1.283, 15.808], [3.518, 1.775, 16.299], [5.976, 2.443, 14.676], [7.05, 8.182, 17.925], [5.792, 4.344, 17.749], [2.373, 5.406, 12.908], [8.566, 7.432, 15.119], [2.162, 2.764, 10.453], [2.093, 3.882, 18.375], [3.137, 9.821, 14.886], [5.511, 9.35, 17.957], [1.741, 3.847, 13.627], [9.107, 1.397, 12.323], [9.291, 1.873, 18.488]]}, "run_times": ["melt and quench of 2 cells with the learned potential PET-MAD, 64 runs (165 atoms): 2,608 to 5,691 s each on 4 vCPUs (AMD EPYC, Intel Xeon).", "r²SCAN relaxation, 128 runs (165 atoms): 103 to 816 s each on 16 vCPUs (AMD EPYC, Intel Xeon).", "HSE06 single point, 4 runs (165 atoms): 396 to 759 s each on 16 vCPUs (AMD EPYC)."]}